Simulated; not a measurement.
{"formula": "Ga7AlSb8", "space_group": "F-43m", "property": "Mössbauer parameters", "of": {"nucleus": "121Sb"}, "method": {"name": "r²SCAN+rVV10", "program": "dft", "known_error": "In our tests its isomer shifts missed 16 measured ones by 0.5 mm/s on average, and its quadrupole couplings missed 83 measured ones of various elements, three of them Sb's, by 10% in the median."}, "notes": ["The parameters are for atoms at rest. Velocities are for the γ ray of 37.13 keV. The coupling is eQVzz, for the ground level's tabulated quadrupole moment Q of −543 mb (Stone, IAEA, INDC(NDS)-0833, 2021). A site's number counts its element's sites in the structure's order.", "The isomer shift is against InSb, from the density at the nucleus by a straight line that is fitted to the measured shifts of 16 sites. In our tests that line put InSb itself at +0.47 mm/s, and not at zero. How well it ranks similar crystals hasn't been tested.", "Spin–orbit coupling is left out, which can move the gradients at and beside Sb. In our tests it moved some heavy elements' by next to nothing, and Bi's in Bi₂Se₃ by over half.", "The remaining notes are on the crystal's structure and ground state.", "Without spin–orbit coupling, a narrow gap in r²SCAN+rVV10 of a compound of Sb, Te, Hg or Tl can be too wide as well as too narrow.", "With spin–orbit coupling a gap in r²SCAN+rVV10 is usually too narrow, so it needn't be nearer the real one than the gap without."], "structure": {"cell": {"a": 12.222}, "sites": [["Ga", "4a", 0, 0, 0], ["Ga", "24g", 0.0002, 0.25, 0.25], ["Al", "4b", 0.5, 0.5, 0.5], ["Sb", "16e", 0.3746, 0.3746, 0.3746], ["Sb", "16e", 0.875, 0.875, 0.875]], "relaxed_in": "r²SCAN+rVV10", "starting_structure": "an ordered model of a disordered alloy, made by putting other elements into a structure from the Materials Project or the Crystallography Open Database and relaxing it with the learned potential PET-OMat"}, "values": {"sites": {"Sb1": {"isomer_shift_mm_per_s": 0.95, "quadrupole_coupling_mm_per_s": 2.79, "Vzz_1e21_V_per_m2": -6.35, "asymmetry": 0, "Vzz_axis": "along ⟨111⟩ (towards a neighbouring Al)"}, "Sb2": {"isomer_shift_mm_per_s": 0.73, "quadrupole_coupling_mm_per_s": 0.04, "Vzz_1e21_V_per_m2": -0.102, "asymmetry": 0, "Vzz_axis": "along ⟨111⟩ (towards a neighbouring Ga)"}}, "mean_isomer_shift_mm_per_s": 0.84}, "ground_state": {"method": "r²SCAN+rVV10", "program": "dft", "energy_above_hull_meV_per_atom": 1, "magnetic_order": "none"}, "notes_on_the_results": {"notes": ["By Löwdin's projections, Sb1's valence shell holds 1.41 s and 3.43 p electrons, of which the p orbital along the axis of Vzz holds 1.18 electrons, and the two across it 1.12 each on average; Sb2's valence shell holds 1.42 s and 3.35 p electrons, of which the p orbital along the axis of Vzz holds 1.12 electrons, and the two across it 1.12 each on average. These counts move charge from anions to cations, so they compare only between sites with like neighbours, and to about 0.03 electron. In our tests an imbalance of under 0.2 electron followed the gradient poorly. In a few test crystals an s electron was worth about −19 mm/s of shift, and a p electron +1."]}, "run_times": {"this_property": ["r²SCAN+rVV10 single point with electric field gradients (16 atoms, 5×5×5 k-mesh): 22 s on 4 vCPUs (AMD EPYC).", "r²SCAN+rVV10 single point (16 atoms, 5×5×5 k-mesh): 40 s on 4 vCPUs (Intel Xeon).", "Together these used 4.1 vCPU-minutes."]}}